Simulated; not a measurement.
{"formula": "SrHBr", "space_group": "P4/nmm", "property": "elastic stiffness", "method": {"name": "r²SCAN, from the stresses under strains of about 1% with the atoms relaxed, at 0 K", "program": "dft", "known_error": "In our tests of r²SCAN on semiconductors and insulators without moments, the bulk modulus was typically 6% from the measured one (167 crystals), and the shear modulus 4%, mostly too high (57)."}, "notes": ["The constants are the independent ones, in Voigt's notation, with x along a and y in the plane of a and b.", "The first three moduli are a polycrystal's, as Hill's means of Reuss's and Voigt's bounds, and they give the sound speeds and the Debye temperature. The hydrostatic bulk modulus is a single crystal's, in the limit of zero pressure. The minimum conductivity is Cahill's estimate of what vibrations alone would carry in the same solid fully disordered, at high temperature, and isn't the crystal's.", "An elastically stable crystal can still have unstable vibrations.", "The remaining notes are on the crystal's structure and ground state.", "The gap in r²SCAN is typically 20 to 30% too narrow, by our tests."], "values": {"bulk_modulus_GPa": 36.1, "shear_modulus_GPa": 22.1, "young_modulus_GPa": 55.0, "poisson_ratio": 0.25, "elastically_stable": true, "elastic_constants_GPa": {"C11": 72.3, "C12": 22.0, "C13": 27.0, "C33": 40.0, "C44": 26.8, "C66": 29.3}, "density_g_per_cm3": 4.28, "hydrostatic_bulk_modulus_GPa": 34.9, "bulk_modulus_bounds_GPa": [34.9, 37.4], "shear_modulus_bounds_GPa": [20.4, 23.8], "universal_anisotropy_index": 0.92, "bulk_over_shear_modulus": 1.64, "young_moduli_along_x_y_z_GPa": [53.8, 53.8, 24.5], "linear_compressibilities_along_x_y_z_per_TPa": [5.62, 5.62, 17.4], "longitudinal_sound_speed_km_per_s": 3.92, "transverse_sound_speed_km_per_s": 2.27, "mean_sound_speed_km_per_s": 2.52, "debye_temperature_K": 269, "minimum_lattice_thermal_conductivity_W_per_m_K": 0.6}, "measured": ["Measured: density 4.24 g/cm³ (PbFCl type)."], "structure": {"origin_choice": 2, "cell": {"a": 4.225, "c": 7.329}, "sites": [["Sr", "2c", 0.25, 0.25, 0.1866], ["H", "2a", 0.75, 0.25, 0], ["Br", "2c", 0.25, 0.25, 0.6531]], "relaxed_in": "r²SCAN", "starting_structure": "a calculated one from the Materials Project"}, "ground_state": {"method": "r²SCAN", "program": "dft", "energy_above_hull_meV_per_atom": 0, "magnetic_order": "none"}, "run_times": {"this_property": ["r²SCAN relaxation in a fixed cell for the elastic constants, 4 runs (6 atoms, 128 k-points): from 12 s (3 steps) to 13 s (4 steps) on 4 vCPUs (Intel Xeon), summing to 51 s."]}}